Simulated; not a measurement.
{"formula": "BN", "space_group": "P6_3/mmc", "property": "a dopant's or impurity's charge states, levels and formation energy", "of": {"defect": "H on N's site"}, "series": ["Guests on N's site in BN (P6_3/mmc)", "H on N's site in different crystals"], "results": {"r²SCAN+rVV10": {"method": {"name": "r²SCAN+rVV10 supercell at one k-point, searched from several starting structures in PBEsol, corrected for its size, and set against HSE06's band edges, with the energies of the states that are stable or nearly so from a larger supercell of 200 atoms", "program": "VASP 6.6.1 for the supercells and the alignment of the band edges, and our DFT code for the host's permittivities, gap in HSE06 and competing phases, with our own scripts for the search, the relaxations and the size correction", "known_error": "As it's run here, against 16 measured levels of s and p elements on a site (12 in Si or Ge), this method was 0.09 eV off on average, or 7% of the gap (34% at worst), where guessing mid-gap is 31% off. That passed our mark. It gave no value for 2 more. The tests of the method as it's run here weren't blind: the calculation, and our rules for which values count, were refined after results on those cases had been seen, though nothing was fitted to them. Formation energies were checked only for 8 interstitial 3d metals in Si, and were 0.43 eV (16%) from measured ones on average, and mostly too low.", "formation_energies": "They are VASP's, all lowered by 0.07 eV, which is our DFT code's difference from it on single points at a charge of 0, each with its own elements. That is because VASP's PAW files here are lighter."}, "values": {"host_band_gap_in_HSE06_eV": 5.51, "stable_charges": [2, 0, -1], "transition_levels": [{"charges": "+2/0", "above_valence_band_eV": 1.4, "below_conduction_band_eV": 4.11}, {"charges": "0/-1", "above_valence_band_eV": 4.91, "below_conduction_band_eV": 0.6}], "formation_energy_with_fermi_level_at_valence_band_top_eV": {"+2": 1.87, "+1": 3.45, "0": 4.68, "-1": 9.59, "-2": 15.72}, "formation_energy_with_fermi_level_in_mid_gap_eV": 4.68, "growth_for_these_energies": {"favours_the_defect": "most", "chemical_potentials_from_elements_at_0_K_eV": {"H": -0.71, "N": -2.81}, "in_equilibrium_with": ["elemental B", "H₂ gas at 1000 K and 1 bar"]}, "unpaired_electrons": {"+2": 0, "0": 0, "-1": 1}, "capture_of_a_carrier": {"charge_before": 2, "captures": "electron", "zero_phonon_line_eV": 3.94, "relaxation_energy_eV": 1.72, "mean_phonon_energy_meV": null, "huang_rhys_factor": null, "classical_barrier_to_nonradiative_capture_eV": null, "emission_peak_if_radiative_eV": 2.22, "emission_width_at_300_K_eV": null}}, "bader_charges": {"method": "Bader's partition of r²SCAN+rVV10's density in our DFT code, on VASP's structures and spins, in units of e. They are usually much smaller than formal charges.", "by_the_cell's_charge": {"+2": {"guest": -0.61, "atom_that_it_replaces": -2.31, "nearest_neighbours": [{"element": "B", "count": 2, "mean_charge": 2.18, "in_the_perfect_crystal": 2.31}]}, "0": {"guest": -0.68, "atom_that_it_replaces": -2.31, "nearest_neighbours": [{"element": "B", "count": 1, "mean_charge": 2.19, "in_the_perfect_crystal": 2.31}]}, "−1": {"guest": -0.68, "atom_that_it_replaces": -2.31, "nearest_neighbours": [{"element": "B", "count": 1, "mean_charge": 2.18, "in_the_perfect_crystal": 2.31}]}}}, "second_code": {"method": "Our DFT code repeated the stable states in r²SCAN+rVV10 as single points on VASP's structures and spins, with its own PAW files and its own energies of the elements. It then searched each for a lower electronic state, with the spin free and the atoms held. The structures, the band edges, any change in a larger supercell and any hydrogen-like estimate are taken from the first calculation, so those aren't checked.", "levels_above_valence_band": {"(+2/0)": {"VASP_eV": 1.4, "dft_eV": 1.42, "difference_as_percent_of_the_gap": 0.4}, "(0/−1)": {"VASP_eV": 4.91, "dft_eV": 4.9, "difference_as_percent_of_the_gap": -0.2}}, "formation_energy_from_the_elements_in_mid_gap": {"VASP_eV": 6.84, "dft_eV": 6.77, "difference_as_percent": -1.0}, "search_by_charge": {"+2": "It found no state more than 0.05 eV lower.", "0": "It found no state more than 0.05 eV lower.", "−1": "It found no state more than 0.05 eV lower."}}, "g0w0": {"method": "Our DFT code ran G₀W₀ from r²SCAN, without spin–orbit coupling, on the host's own cell, with a k-mesh of 6×6×2, and on the defect's closed shells, with the supercell's 96 sites and one k-point. A closed shell's quasiparticle gives the level with the atoms held, and our own code corrects that for the cell's size, taking its charge as a point. VASP's energy of the relaxation that follows is added where an electron leaves, and subtracted where one arrives. A level that takes several electrons at once is the mean of its steps. These levels weren't converged in the cell's size or checked against measurements, and a d or f level can depend strongly on the functional from which G₀W₀ starts.", "host's_gap_eV": 6.34, "levels": {"(+2/0)": {"r²SCAN+rVV10's_level_as_percent_of_HSE06's_gap": 25, "doubt": "Our DFT code warned of this quasiparticle, or it mixes several of r²SCAN's orbitals.", "G₀W₀'s_level_above_its_valence_band_eV": 1.6, "as_percent_of_its_gap": 25, "steps": [{"from_charge": 2, "to_charge": 1, "G₀W₀'s_level_with_the_atoms_held_eV": 3.77, "r²SCAN+rVV10's_relaxation_energy_eV": 1.72}, {"from_charge": 0, "to_charge": 1, "G₀W₀'s_level_with_the_atoms_held_eV": 0.24, "r²SCAN+rVV10's_relaxation_energy_eV": 0.96, "change_in_a_larger_supercell_eV": -0.04}]}, "(0/−1)": {"r²SCAN+rVV10's_level_as_percent_of_HSE06's_gap": 89, "G₀W₀'s_level_above_its_valence_band_eV": 5.45, "as_percent_of_its_gap": 86, "steps": [{"from_charge": 0, "to_charge": -1, "G₀W₀'s_level_with_the_atoms_held_eV": 5.88, "r²SCAN+rVV10's_relaxation_energy_eV": 0.49, "change_in_a_larger_supercell_eV": 0.06}]}}}}, "HSE06": {"method": {"name": "HSE06 supercell at one k-point, with the atoms relaxed from where r²SCAN+rVV10 left them after a search in PBEsol, and corrected for its size, with r²SCAN+rVV10's changes of energy in a larger supercell of 200 atoms", "program": "Our DFT code, after the semilocal runs in VASP 6.6.1, with our own scripts for the search, the relaxations and the size correction", "known_error": "As it's run here, against 18 measured levels of s and p elements on a site (13 in Si or Ge), this method was 0.08 eV off on average, or 9% of the gap (36% at worst), and mostly too high, where guessing mid-gap is 32% off. That passed our mark. The tests of the method as it's run here weren't blind: the calculation, and our rules for which values count, were refined after results on those cases had been seen, though nothing was fitted to them."}, "values": {"host_band_gap_eV": 5.51, "stable_charges": [2, 0, -1], "transition_levels": [{"charges": "+2/0", "above_valence_band_eV": 1.42, "below_conduction_band_eV": 4.1}, {"charges": "0/-1", "above_valence_band_eV": 4.99, "below_conduction_band_eV": 0.53}]}}, "DD-RSH-CAM": {"method": {"name": "DD-RSH-CAM supercell at one k-point, with the atoms relaxed from where r²SCAN+rVV10 left them after a search in PBEsol, and corrected for its size, with r²SCAN+rVV10's changes of energy in a larger supercell of 200 atoms", "program": "Our DFT code, after the semilocal runs in VASP 6.6.1, with our own scripts for the search, the relaxations and the size correction", "known_error": "As it's run here, against 16 measured levels of s and p elements on a site (13 in Si or Ge), this method was 0.10 eV off on average, or 10% of the gap (42% at worst), and mostly too high, where guessing mid-gap is 31% off. That passed our mark. It gave no value for 2 more. The tests of the method as it's run here weren't blind: the calculation, and our rules for which values count, were refined after results on those cases had been seen, though nothing was fitted to them."}, "values": {"host_band_gap_eV": 6.73, "stable_charges": [2, 0, -1], "transition_levels": [{"charges": "+2/0", "above_valence_band_eV": 2.09, "below_conduction_band_eV": 4.64}, {"charges": "0/-1", "above_valence_band_eV": 5.8, "below_conduction_band_eV": 0.93}]}}}, "agreement": "The functionals r²SCAN+rVV10, HSE06 and DD-RSH-CAM agree that this defect can turn positive (a donor level) or negative (an acceptor level), and that it is stable at a charge of +2, 0 and −1. A level counts here however deep it is, and needn't dope the crystal. Of the levels that can be compared, (+2/0) differs most: r²SCAN+rVV10, HSE06 and DD-RSH-CAM put it 25%, 26% and 31% of the way up their gaps, and differ by 6% of the gap. These results aren't independent: the hybrids start from r²SCAN+rVV10's structures and spins, or from each other's, and try no other charge, and r²SCAN+rVV10 takes HSE06's band edges.", "formation_energy_from_the_elements_in_mid_gap": {"about": "The guest comes from its element at 0 K, and any atom that it replaces returns to its own, so no compound limits their chemical potentials. The Fermi level is in the middle of HSE06's gap, and each method has its own lowest charge there. The elements have r²SCAN's structures and magnetic orders in each method, but for weak moments and moves worth under 0.05 eV, and any change that r²SCAN found in a larger supercell is added in each. Unless it's noted otherwise, the r²SCAN and rev-vdW-DF2 values are VASP's, shifted by our DFT code's difference from it on single points in r²SCAN. The HSE06 value comes from the same code and supercells as its levels, with no dispersion forces. The rev-vdW-DF2 value comes from single points in VASP on r²SCAN's structures and spins, at each charge within 0.5 eV of the lowest in r²SCAN. HSE06's and rev-vdW-DF2's formation energies haven't been checked against measurements.", "r²SCAN+rVV10": {"program": "VASP, shifted towards our DFT code", "charge": 0, "energy_eV": 6.77}, "HSE06": {"program": "our DFT code", "charge": 0, "energy_eV": 6.76, "by_charge_with_fermi_level_at_valence_band_top_eV": {"+2": 3.93, "0": 6.76, "−1": 11.74}}, "rev-vdW-DF2": {"program": "VASP, shifted towards our DFT code", "charge": 0, "energy_eV": 6.4}, "agreement": {"on_the_sign": "they agree", "spread_eV": 0.37, "spread_as_percent_of_the_mean_size": 6}}, "explaining_quantities": {"about": "These are for the first supercell, and the charges that came out stable, except those whose energy is only an estimate. Each functional relaxes from the last one's structure, and stops once it's predicted to gain under 8 meV more (16 in r²SCAN, after its first step), so distances may be a few hundredths of an Å off its own minimum, or still the last one's. One k-point can split bonds that should be equal, by as much as 6% for a soft centre in a narrow gap, and so a splitting of that size doesn't show a real distortion. A guest's move off its site may be false too. Orbitals are Kohn–Sham ones at the supercell's one k-point, which misses the band edges, and count from that functional's own valence-band top with no correction for the cell's charge, so they aren't transition levels. The nearest atoms needn't all be bonded.", "host_band_edges_on_r²SCAN+rVV10's_structure_with_the_mean_potentials_aligned": {"r²SCAN+rVV10": {"valence_band_top_eV": 0.0, "conduction_band_bottom_eV": 4.76}, "HSE06": {"valence_band_top_eV": -0.55, "conduction_band_bottom_eV": 4.96}}, "host_static_permittivity_in_r²SCAN_principal_values": [3.2, 6.3, 6.3], "r²SCAN+rVV10": {"moments_and_shares": "within VASP's atomic spheres", "nearest_atoms_of_the_replaced_atom_Å": {"B": [1.44, 1.44, 1.44]}, "by_charge": {"+2": {"nearest_atoms_Å": {"B": [1.43, 1.44, 2.28]}, "guest_off_its_site_Å": 0.24, "largest_move_of_a_host_atom_Å": 1.08, "the_cell's_moment_μB": 0, "highest_filled_orbital": {"eV": -0.16, "percent_on_the_guest": 0}, "lowest_empty_orbital": {"eV": 3.44, "percent_on_the_guest": 5}}, "0": {"nearest_atoms_Å": {"B": [1.19, 2.25], "N": [2.27]}, "guest_off_its_site_Å": 1.46, "largest_move_of_a_host_atom_Å": 0.52, "the_cell's_moment_μB": 0, "highest_filled_orbital": {"eV": 0.34, "percent_on_the_guest": 10}, "lowest_empty_orbital": {"eV": 4.29, "percent_on_the_guest": 2}}, "-1": {"nearest_atoms_Å": {"B": [1.18, 2.25], "N": [2.26]}, "guest_off_its_site_Å": 1.54, "largest_move_of_a_host_atom_Å": 0.52, "the_cell's_moment_μB": 1, "moment_on_the_guest_μB": 0.01, "highest_filled_orbital": {"eV": 3.77, "percent_on_the_guest": 1}, "lowest_empty_orbital": {"eV": 4.87, "percent_on_the_guest": 1}}}}, "HSE06": {"moments_and_shares": "Hirshfeld's and Voronoi's, in our DFT code", "nearest_atoms_of_the_replaced_atom_Å": {"B": [1.44, 1.44, 1.44]}, "by_charge": {"+2": {"nearest_atoms_Å": {"B": [1.43, 1.44, 2.3]}, "guest_off_its_site_Å": 0.25, "largest_move_of_a_host_atom_Å": 1.09, "the_cell's_moment_μB": 0, "highest_filled_orbital": {"eV": -0.15, "percent_on_the_guest": 0}, "lowest_empty_orbital": {"eV": 4.3, "percent_on_the_guest": 22}}, "0": {"nearest_atoms_Å": {"B": [1.18], "N": [2.25, 2.25]}, "guest_off_its_site_Å": 1.44, "largest_move_of_a_host_atom_Å": 0.49, "the_cell's_moment_μB": 0, "highest_filled_orbital": {"eV": 0.39, "percent_on_the_guest": 12}, "lowest_empty_orbital": {"eV": 5.08, "percent_on_the_guest": 4}}, "-1": {"nearest_atoms_Å": {"B": [1.17], "N": [2.23, 2.23]}, "guest_off_its_site_Å": 1.5, "largest_move_of_a_host_atom_Å": 0.47, "the_cell's_moment_μB": 1, "moment_on_the_guest_μB": 0.02, "highest_filled_orbital": {"eV": 4.08, "percent_on_the_guest": 4}, "lowest_empty_orbital": {"eV": 5.59, "percent_on_the_guest": 3}}}}, "DD-RSH-CAM": {"moments_and_shares": "Hirshfeld's and Voronoi's, in our DFT code", "nearest_atoms_of_the_replaced_atom_Å": {"B": [1.44, 1.44, 1.44]}, "by_charge": {"+2": {"nearest_atoms_Å": {"B": [1.45, 1.45], "N": [2.3]}, "guest_off_its_site_Å": 0.27, "largest_move_of_a_host_atom_Å": 1.09, "the_cell's_moment_μB": 0, "highest_filled_orbital": {"eV": -0.16, "percent_on_the_guest": 0}, "lowest_empty_orbital": {"eV": 5.49, "percent_on_the_guest": 22}}, "0": {"nearest_atoms_Å": {"B": [1.17], "N": [2.24, 2.25]}, "guest_off_its_site_Å": 1.43, "largest_move_of_a_host_atom_Å": 0.49, "the_cell's_moment_μB": 0, "highest_filled_orbital": {"eV": 0.49, "percent_on_the_guest": 12}, "lowest_empty_orbital": {"eV": 6.32, "percent_on_the_guest": 4}}, "-1": {"nearest_atoms_Å": {"B": [1.16], "N": [2.22, 2.23]}, "guest_off_its_site_Å": 1.46, "largest_move_of_a_host_atom_Å": 0.45, "the_cell's_moment_μB": 1, "moment_on_the_guest_μB": 0.02, "highest_filled_orbital": {"eV": 4.43, "percent_on_the_guest": 4}, "lowest_empty_orbital": {"eV": 6.82, "percent_on_the_guest": 4}}}}}, "structure": {"host": {"relaxed_in": "r²SCAN+rVV10", "relaxed_by": "our DFT code", "cell": {"a": 2.501, "c": 6.529}, "sites": [["B", "2c", "1/3", "2/3", 0.25], ["N", "2d", "1/3", "2/3", 0.75]], "starting_structure": "a measured one from the Crystallography Open Database"}, "defect_in_r²SCAN+rVV10": {"supercell_vectors_Å": [[3.751, -6.497, 6.529], [-7.502, 0.0, 6.529], [-5.001, -8.662, 0.0]], "the_16_nearest_atoms_from_the_guest_by_charge_Å": {"+2": [["B", 1.31, -0.58, 0.01], ["B", -1.32, -0.57, 0.02], ["B", 0.0, 2.07, -0.95], ["N", -1.24, -1.95, 0.09], ["N", 1.23, -1.96, 0.07], ["N", 2.44, 0.25, -0.05], ["N", -2.44, 0.26, -0.05], ["B", -0.01, -2.7, 0.09], ["N", 1.24, 2.44, -0.34], ["N", -1.25, 2.45, -0.36], ["B", 0.02, 0.2, -2.89], ["B", 2.47, 1.7, -0.14], ["B", -2.48, 1.72, -0.15], ["N", 0.02, 1.7, -2.53], ["B", 0.02, 0.23, 3.22], ["N", -1.22, -0.48, -3.02]], "0": [["B", -0.77, -0.46, 0.78], ["B", 0.6, 0.32, -2.14], ["N", -1.94, 0.29, 1.15], ["N", -0.68, -1.85, 1.14], ["B", 0.74, 1.62, 1.5], ["B", 1.81, -0.2, 1.49], ["N", -0.65, -0.4, -2.25], ["N", 0.6, 1.77, -2.07], ["N", -0.57, 2.36, 1.4], ["N", 1.85, -0.4, -2.08], ["N", 1.8, -1.69, 1.39], ["B", -1.88, 1.72, 1.28], ["B", 0.59, -2.5, 1.27], ["B", -1.9, 0.32, -2.14], ["B", -0.65, -1.84, -2.14], ["B", -0.65, 2.49, -2.04]], "-1": [["B", -0.71, -0.42, 0.84], ["B", 0.69, 0.38, -2.11], ["N", -1.86, 0.34, 1.22], ["N", -0.6, -1.8, 1.23], ["B", 0.88, 1.57, 1.45], ["B", 1.84, -0.04, 1.43], ["N", -0.56, -0.34, -2.24], ["N", -0.47, 2.39, 1.36], ["B", -1.8, 0.38, -2.12], ["N", 1.88, -1.61, 1.34], ["B", -0.55, -1.78, -2.11], ["B", -1.78, 1.77, 1.29], ["B", 0.69, -2.43, 1.28], ["N", 0.7, 1.83, -2.05], ["N", 1.94, -0.34, -2.04], ["N", -1.8, 1.83, -2.04]]}}}, "notes": {"on all the methods": ["Charges from +2 to −2 were calculated, in a supercell of 96 atoms whose images lie 9.9 Å apart. There, at one mean-value k-point, away from Γ, VASP relaxed 62 defect structures with PBEsol, and then, with r²SCAN+rVV10, the best at each charge that the defect held. A relaxation stops, often at its first step in the second functional, once it is predicted to gain under 4 meV more in the first or 8 meV in the second (16 after its first step), and that gain is counted. One that runs out of steps may have up to 50 meV left. The size correction (after Kumagai and Oba) uses a static permittivity of 3.2 to 6.3 by axis. Of the structures in PBEsol, 40 began from random distortions, at charges of +2, +1, 0 and −1. Where PBEsol left other forms near the best there, the lowest few were relaxed in r²SCAN+rVV10 too. Last, three in PBEsol began from the best structure of a nearby charge. That stage, with its finds carried to nearby charges, lowered the first supercell's own state by 0.22 eV at +2.", "Each layer's mean position in its plane was held, since in a supercell one defect can make whole layers slide, as it couldn't in a large crystal.", "Only the nearest neighbours are listed, so longer bonds may be left out.", "Every value leaves out spin–orbit coupling, which in r²SCAN+rVV10 hardly changes the host's gap.", "The host was relaxed with its symmetry kept. On a coarser k-mesh that both codes took, VASP's gap with the supercell's PAW files differs from our DFT code's in HSE06 by −0.008 eV (−0.1%), and in DD-RSH-CAM by −0.008 eV (−0.1%).", "DD-RSH-CAM's share of exact exchange comes from the electronic permittivity in r²SCAN, and wasn't made self-consistent. Fitted to the screening in the random-phase approximation on r²SCAN's bands, its inverse range is 1.42 Å⁻¹.", "The search can still miss a lower structure. In 91 settled defects of a random sample, twelve further random starting structures at each charge that they held lowered the least energy at some Fermi level by over 0.1 eV in 11, in r²SCAN's first supercell. The median of those falls was 0.4 eV (17% of the gap), and the largest 1.9 eV. Counting unstable charges too, 27 of 424 states fell by over 0.1 eV. This record's values include no such further random structures.", "At a charge of +2, the stage with random starts replaced the search's earlier state, for a gain of under 0.5 eV. That earlier state didn't go on to any larger supercell or hybrid, where it could be the lower. ", "To scale any error here, 0.1 eV is 1.8% of this crystal's gap in HSE06. The tests and other runs of ours that the methods' notes cite mostly used earlier builds of the programs."], "on r²SCAN+rVV10": ["Aligned by the mean electrostatic potential, HSE06's valence-band top lies 0.55 eV below r²SCAN+rVV10's, and its conduction-band bottom 0.21 eV above r²SCAN+rVV10's, whose gap is 4.76 eV with the supercell's settings. Unless it is said below, a deep level stays put while those edges move, so its depth changes by that edge's shift.", "With r²SCAN+rVV10, VASP also relaxed the states that are stable or nearly so in a larger supercell, of 200 atoms whose images lie 12.5 Å apart, and corrected them likewise. That changed their energies by +0.05 eV at +2, +0.04 eV at +1, +0.01 eV at 0 and +0.07 eV at −1. The results include those changes, while the structures and the relaxation that follows a capture are the first cell's. Any other charge takes the change of the nearest one that was repeated. Counting from the valence-band top, the first cell alone gave (+2/0) at 1.42 eV; (0/−1) at 4.85 eV.", "The level (+2/0) takes more than one electron at once (negative U), and there the charge +1 lies 0.17 eV higher.", "At a charge of +2, it has 2 B at 1.43 Å, where N had 3 B at 1.44 Å (of which 1 B is now 2.28 Å away), and one B atom has moved 1.1 Å off its site. At a charge of 0, it has 1 B at 1.19 Å, where N had 3 B at 1.44 Å (of which 2 B are now 2.34 Å away), and lies 1.5 Å off the site. At a charge of −1, with one unpaired electron and 56% of the atoms' spin on two B, it has 1 B at 1.18 Å, where N had 3 B at 1.44 Å (of which 2 B are now 2.32 Å away), and lies 1.5 Å off the site.", "At a charge of +2 the defect can capture an electron from the conduction-band bottom, which frees 3.94 eV. The atoms then move, by 6.5 amu^½ Å in mass-weighted distance, and give 1.72 eV to phonons, so the emission peaks at 2.22 eV. Of that relaxation, 0.12 eV is the correction for the cell's size, mostly for the ions' polarisation beyond it. The motion and its forces are only those within the cell. Any error in HSE06's gap passes into these energies. So this capture's relaxation probably includes a step from one well to another, which one pair of parabolas doesn't describe, and no phonon energy, Huang–Rhys factor, barrier or width is given. This capture is at the level (+2/+1), 1.58 eV above the valence-band top and 3.94 eV below the conduction-band bottom. That isn't among the levels above, since the state at a charge of +1 misses being stable by 0.17 eV where it comes nearest. In that state, with one unpaired electron and 65% of the atoms' spin on three B, it has 1 B at 1.24 Å, where N had 3 B at 1.44 Å (of which 2 B are now 2.04 to 2.07 Å away), and lies 0.9 Å off the site. In our tests of an earlier version of this method in GaN, emission peaks were 0.15 to 0.9 eV too low, or 4 to 26% of its gap.", "H₂ and N₂ are taken as no richer than at 1000 K and 1 bar, and all else is at 0 K.", "The size correction reaches 1.7 eV in the first supercell, so the energy at a charge of −2 is less sure. HSE06 often makes so wide a gap too narrow, by a few tenths of an eV or, in the widest, by over 2 eV, so levels may lie further from one edge or both than is given, and one just inside the true gap may be missed. The edges' error also passes into the formation energies of charged states, and of those with a shallow or localised carrier.", "The chemical potentials rest on energies at 0 K in r²SCAN+rVV10, by our DFT code, of the elements, the host and any competing phases, each relaxed within its symmetry and searched for lower magnetic states in small cells. Those phases were picked from lists of known and predicted crystals by earlier calculations and learned potentials' estimates, so one may have been missed. Unmeasured cells that seem to be only the host with a little of the guest weren't counted."], "on HSE06": ["Our DFT code then relaxed the perfect cell and five of the defect's structures in HSE06, on the same lattice but without dispersion forces. The perfect cell's atoms hardly moved. The valence-band top is the perfect cell's highest level, moved by HSE06's step from its k-point to the true top, and the gap of 5.5 eV is HSE06's by our DFT code.", "At each structure's end our DFT code searched for a lower electronic state, with the net spin free. The atoms were held in that search, so it can miss a state that is lower only once they have moved. For the states that count it found none more than 0.03 eV lower.", "With r²SCAN+rVV10, VASP also relaxed the states that are stable or nearly so in a larger supercell, of 200 atoms whose images lie 12.5 Å apart, and corrected them likewise. That changed their energies by +0.05 eV at +2, +0.04 eV at +1, +0.01 eV at 0 and +0.07 eV at −1. HSE06 wasn't run in that cell, and its energies at those charges are given the same changes. Any other charge takes the change of the nearest one that was repeated.", "As the Fermi level rises through the gap, the defect's charge goes from +2 to 0, then −1. (+2/0) lies 1.42 eV above the valence-band top and 4.10 eV below the conduction-band bottom. It takes more than one electron at once (negative U), and there the charge +1 lies 0.26 eV higher. (0/−1) lies 4.99 eV above the valence-band top and 0.53 eV below the conduction-band bottom.", "Counting from the valence-band top, the study from r²SCAN+rVV10's energies, in the same gap, has (+2/0) at 1.40 eV; (0/−1) at 4.91 eV.", "At a charge of +2, it has 2 B at 1.44 Å, where N had 3 B at 1.44 Å (of which 1 B is now 2.30 Å away), and lies 0.3 Å off the site, and one B atom has moved 1.1 Å away from the defect's site. At a charge of 0, it has 1 B at 1.18 Å, where N had 3 B at 1.44 Å (of which 2 B are now 2.31 to 2.34 Å away), and lies 1.4 Å off the site. At a charge of −1, with one unpaired electron and 51% of the atoms' spin on two B, it has 1 B at 1.17 Å, where N had 3 B at 1.44 Å (of which 2 B are now 2.27 to 2.30 Å away), and lies 1.5 Å off the site.", "The defect's own relaxation in HSE06 gained 0.02 eV at +2, 0.01 eV at +1, 0.02 eV at 0, 0.02 eV at −1 and 0.02 eV at −2.", "The following capture's numbers are only for information, and aren't settled, since one of its two states isn't counted as stable. At a charge of +2 the defect can capture an electron from the conduction-band bottom, which frees 3.83 eV. The atoms then move, by 6.4 amu^½ Å in mass-weighted distance, and give 1.68 eV to phonons, so the emission peaks at 2.15 eV. Of that relaxation, 0.12 eV is the correction for the cell's size, mostly for the ions' polarisation beyond it. The motion and its forces are only those within the cell. Any error in HSE06's gap passes into these energies. So this capture's relaxation probably includes a step from one well to another, which one pair of parabolas doesn't describe, and no phonon energy, Huang–Rhys factor, barrier or width is given. This capture is at the level (+2/+1), 1.68 eV above the valence-band top and 3.83 eV below the conduction-band bottom. That isn't among the levels above, since the state at a charge of +1 misses being stable by 0.26 eV where it comes nearest. In that state, with one unpaired electron and 52% of the atoms' spin on two B, it has 1 B at 1.23 Å, where N had 3 B at 1.44 Å (of which 2 B are now 2.04 to 2.08 Å away), and lies 0.9 Å off the site.", "HSE06 often makes so wide a gap too narrow, by a few tenths of an eV or, in the widest, by over 2 eV, so levels may lie further from one edge or both than is given, and one just inside the true gap may be missed."], "on DD-RSH-CAM": ["Our DFT code then relaxed the perfect cell and five of the defect's structures in DD-RSH-CAM, on the same lattice but without dispersion forces. The perfect cell's atoms hardly moved. The valence-band top is the perfect cell's highest level, moved by DD-RSH-CAM's step from its k-point to the true top, and the gap of 6.7 eV is DD-RSH-CAM's by our DFT code. DD-RSH-CAM's share of exact exchange falls from 100% at short range to 26% at long range, which is the inverse of the crystal's electronic permittivity, and is half way between at 0.3 Å.", "At each structure's end our DFT code searched for a lower electronic state, with the net spin free. The atoms were held in that search, so it can miss a state that is lower only once they have moved. For the states that count it found none more than 0.03 eV lower.", "With r²SCAN+rVV10, VASP also relaxed the states that are stable or nearly so in a larger supercell, of 200 atoms whose images lie 12.5 Å apart, and corrected them likewise. That changed their energies by +0.05 eV at +2, +0.04 eV at +1, +0.01 eV at 0 and +0.07 eV at −1. DD-RSH-CAM wasn't run in that cell, and its energies at those charges are given the same changes. Any other charge takes the change of the nearest one that was repeated.", "As the Fermi level rises through the gap, the defect's charge goes from +2 to 0, then −1. (+2/0) lies 2.09 eV above the valence-band top and 4.64 eV below the conduction-band bottom. It takes more than one electron at once (negative U), and there the charge +1 lies 0.18 eV higher. (0/−1) lies 5.80 eV above the valence-band top and 0.93 eV below the conduction-band bottom.", "Counting from the valence-band top, the study from r²SCAN+rVV10's energies, in HSE06's gap of 5.5 eV, has (+2/0) at 1.40 eV; (0/−1) at 4.91 eV. That puts (+2/0) 4.11 eV and (0/−1) 0.60 eV below HSE06's conduction-band bottom.", "At a charge of +2, it has 2 B at 1.45 Å, where N had 3 B at 1.44 Å (of which 1 B is now 2.32 Å away), and lies 0.3 Å off the site, and one B atom has moved 1.1 Å away from the defect's site. At a charge of 0, it has 1 B at 1.17 Å, where N had 3 B at 1.44 Å (of which 2 B are now 2.32 to 2.34 Å away), and lies 1.4 Å off the site. At a charge of −1, with one unpaired electron and 52% of the atoms' spin on two B, it has 1 B at 1.16 Å, where N had 3 B at 1.44 Å (of which 2 B are now 2.25 to 2.28 Å away), and lies 1.5 Å off the site.", "The defect's own relaxation in DD-RSH-CAM gained 0.04 eV at +2, 0.04 eV at +1, 0.05 eV at 0, 0.05 eV at −1 and 0.06 eV at −2.", "The following capture's numbers are only for information, and aren't settled, since one of its two states isn't counted as stable. At a charge of +2 the defect can capture an electron from the conduction-band bottom, which frees 4.46 eV. The atoms then move, by 6.4 amu^½ Å in mass-weighted distance, and give 1.82 eV to phonons, so the emission peaks at 2.65 eV. Of that relaxation, 0.12 eV is the correction for the cell's size, mostly for the ions' polarisation beyond it. The motion and its forces are only those within the cell. Any error in DD-RSH-CAM's gap passes into these energies. So this capture's relaxation probably includes a step from one well to another, which one pair of parabolas doesn't describe, and no phonon energy, Huang–Rhys factor, barrier or width is given. This capture is at the level (+2/+1), 2.27 eV above the valence-band top and 4.46 eV below the conduction-band bottom. That isn't among the levels above, since the state at a charge of +1 misses being stable by 0.18 eV where it comes nearest. In that state, with one unpaired electron and 53% of the atoms' spin on two B, it has 1 B at 1.22 Å, where N had 3 B at 1.44 Å (of which 2 B are now 2.06 to 2.09 Å away), and lies 0.9 Å off the site."]}, "run_times": ["HSE06 single point, with a search for lower states, in our DFT code (96 atoms): 127 s on 8 vCPUs (AMD EPYC).", "HSE06 relaxation, with a search for lower states, in our DFT code, 2 runs (96 atoms): 59 to 663 s each on 8 vCPUs (AMD EPYC, Intel Xeon).", "HSE06 band edges of the host in our DFT code (4 atoms): 4 s on 16 vCPUs (AMD EPYC).", "HSE06 relaxation, with a search for lower states, in our DFT code, 5 runs (96 atoms): 13 to 19 s each on one H200.", "DD-RSH-CAM single point, with a search for lower states, in our DFT code (96 atoms): 214 s on 8 vCPUs (AMD EPYC).", "DD-RSH-CAM relaxation, with a search for lower states, in our DFT code, 2 runs (96 atoms): 92 to 1,475 s each on 8 vCPUs (AMD EPYC, Intel Xeon).", "DD-RSH-CAM band edges of the host in our DFT code (4 atoms): 5 s on 16 vCPUs (AMD EPYC).", "DD-RSH-CAM relaxation, with a search for lower states, in our DFT code, 5 runs (96 atoms): 18 to 33 s each on one H200.", "HSE06 single point, with a search for lower states, in our DFT code (96 atoms): 25 s on one H200.", "DD-RSH-CAM single point, with a search for lower states, in our DFT code (96 atoms): 30 s on one H200.", "HSE06 single point of a reference in our DFT code, 2 runs (2 atoms): 5 to 8 s each on 8 vCPUs (AMD EPYC).", "r²SCAN+rVV10 single point, with a search for lower states, in our DFT code, 4 runs (96 atoms): 35 to 51 s each on 8 vCPUs (AMD EPYC).", "r²SCAN+rVV10 single point of a reference in our DFT code, 2 runs (2 atoms): 3 to 4 s each on 8 vCPUs (AMD EPYC).", "G₀W₀ of the host in our DFT code (4 atoms): 4 s on 32 vCPUs (AMD EPYC).", "G₀W₀ of a doped supercell in our DFT code, 2 runs (96 atoms): 44 to 115 s each on 16 vCPUs (AMD EPYC)."]}